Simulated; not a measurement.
{"formula": "C14H13NOS", "space_group": "P2_1", "property": "refractive index and optical absorption", "method": {"name": "r²SCAN+rVV10 by independent particles, moved to HSE06's gap, without excitons, local fields, phonons or spin–orbit coupling", "program": "dft", "known_error": "In our tests on three crystals of molecules or rare-gas atoms the refractive index was 6 to 9% too high, partly because their relaxed cells are denser than the measured ones."}, "notes": ["The onsets rest on HSE06's gap, which is too narrow in such crystals, and leave out excitons, which lower a real edge and so take back much of that error, or reverse it. In our two tests, that gap lay 0.3 and 0.4 eV above the measured edge of absorption.", "Coordinates of k are in the reciprocal axes of the conventional cell.", "The remaining notes are on the crystal's structure and ground state.", "In a crystal of molecules, the gap in r²SCAN+rVV10 was typically 35 to 45% narrower than by G₀W₀ in our tests."], "values": {"refractive_index_at_long_wavelengths": 1.8, "electronic_permittivity": 3.25, "refractive_index_at_589_nm": 1.84, "refractive_index_at_589_nm_by_polarisation": {"at 33° from c": 1.81, "at 47° from a": 1.83, "along b": 1.89}, "birefringence_at_long_wavelengths": 0.077, "birefringence_at_589_nm": 0.085, "abbe_number": 28, "onset_of_direct_absorption_at_1_per_μm_eV": 4.36, "onset_above_band_gap_eV": 0.11, "onset_of_direct_absorption_at_10_per_μm_eV": 4.9, "direct_absorption_at_589_nm_per_μm": 0, "efficiency_of_an_ideal_solar_cell_0.5_μm_thick_by_direct_absorption_percent": 0.0}, "structure": {"cell": {"a": 9.81, "b": 5.85, "c": 9.761, "beta": 103.84}, "sites": [["C", "2a", 0.0505, 0.0113, 0.1845], ["C", "2a", 0.0591, 0.5359, 0.7343], ["C", "2a", 0.0959, 0.1373, 0.0836], ["C", "2a", 0.1013, 0.6483, 0.3118], ["C", "2a", 0.2048, 0.0062, 0.0487], ["C", "2a", 0.2254, 0.6118, 0.4351], ["C", "2a", 0.2212, 0.81, 0.1272], ["C", "2a", 0.2689, 0.7828, 0.5356], ["C", "2a", 0.2964, 0.4037, 0.4497], ["C", "2a", 0.3038, 1, 0.9546], ["C", "2a", 0.3282, 0.6552, 0.0934], ["C", "2a", 0.3794, 0.7431, 0.6513], ["C", "2a", 0.4077, 0.3643, 0.5661], ["C", "2a", 0.4481, 0.533, 0.6678], ["H", "2a", 0.0386, 0.6766, 0.6581], ["H", "2a", 0.0534, 0.2993, 0.0404], ["H", "2a", 0.0716, 0.4852, 0.2584], ["H", "2a", 0.1646, 0.5587, 0.8017], ["H", "2a", 0.2137, 0.9449, 0.5247], ["H", "2a", 0.2505, 0.0036, 0.8423], ["H", "2a", 0.2638, 0.2713, 0.3704], ["H", "2a", 0.2865, 0.4889, 0.0507], ["H", "2a", 0.3834, 0.1355, 0.9749], ["H", "2a", 0.4116, 0.8746, 0.7303], ["H", "2a", 0.4181, 0.6221, 0.1827], ["H", "2a", 0.4623, 0.2017, 0.5759], ["H", "2a", 0.4664, 0.0038, 0.2405], ["O", "2a", 0.3754, 0.7814, 0.9866], ["N", "2a", 0.1279, 0.8134, 0.2105], ["S", "2a", 0.0543, 0.266, 0.6374]], "relaxed_in": "r²SCAN+rVV10", "starting_structure": "a measured one from the Crystallography Open Database"}, "ground_state": {"method": "r²SCAN+rVV10", "program": "dft", "energy_above_hull_meV_per_atom": 230, "magnetic_order": "none"}, "notes_on_the_results": {"notes": ["Every transition is moved up by 0.87 eV, which makes the least direct gap 4.36 eV, as in HSE06. The band gap in HSE06 is 4.25 eV, and without phonons nothing is absorbed between the two.", "The transition across r²SCAN+rVV10's least direct gap, at a point near k = (0.25, 0.4, −0.44), is weak: its Kane energy 2|p|²/m is 0.05 eV, as a mean over polarisations. Several states lie at each end, and the Kane energy is summed over those at one end. The first transition at that point whose mean Kane energy is 1 eV or more lies 1.24 eV higher.", "The polarisations' onsets lie close together: their spread, from where one reaches 1 per μm to where all do, is 0.02 eV.", "Up to 11 eV, the mean ε₂, smoothed by 0.1 eV, has peaks of 0.68 at 5.0 eV, 4.8 at 5.8 eV, 4.7 at 6.2 eV and 1.6 at 8.4 eV."]}, "run_times": {"this_property": ["HSE06 single point with band energies (60 atoms, 12 k-points, bands at 7 k-points): 90 s on 16 vCPUs (Intel Xeon).", "r²SCAN+rVV10 single point with independent-particle optics (60 atoms, 32 k-points, 16-point k-mesh for the optics, 223 bands, k·p interpolation between the k-points): 69 s on 16 vCPUs (Intel Xeon).", "r²SCAN+rVV10 single point with independent-particle optics (60 atoms, 32 k-points, 1 k-point for the optics, 82 empty bands): 40 s on 16 vCPUs (Intel Xeon).", "Together these used 53 vCPU-minutes."]}}